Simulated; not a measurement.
{"material": "amorphous Ge₃₃As₂₅Te₄₂", "family": "selector and phase-change alloys", "design": {"base": "Te", "second": "As", "second_percent": 25, "third": "Ge", "third_percent": 33, "fourth": null, "fourth_percent": 0}, "nominal_atomic_percent": {"As": 25.0, "Ge": 33.0, "Te": 42.0}, "method": "One cell of this glass, which learned potentials quenched from the melt and DFT then relaxed. One cell's values scatter about the glass's. The melts were cooled under a load, which was chosen to bring six trial glasses near their measured densities. So fast a quench leaves more disorder than a real glass has, and the composition may really crystallise or unmix. VASP then calculated the cells in r²SCAN+rVV10 at one k-point, without spin. A cell counts as relaxed if no force is over 0.15 eV/Å. A learned potential proposes how the ions follow a strain or a field, and directions in which it slides are pinned. That can leave one cell's modulus a fifth too high. The moduli are Voigt's averages, an upper bound. Neighbours are counted within 0.4 Å of the sum of their covalent radii but not across four-membered rings, and their means are over the atoms. The mean bond length averages each kind of bond's median. The formation energy is from the elements' crystals and molecules, whose runs had their own cutoff and k-meshes, with no correction. The electrons' responses are plain r²SCAN's. The spectrum is of independent electrons on a finer mesh, with the empty bands raised by HSE06's shift. Tauc's line is fitted where α is 100,000 to 400,000 per cm. The index is at 1550 nm, from that spectrum alone. The index leaves out the defects' absorption, below the Tauc gap or under 0.25 eV in r²SCAN. A nearly gapless cell's index can be a fifth from the others'.", "check_against_measurements": {"summary": "Against measurements on chalcogenide films and glasses, this method's mean error, and its root-mean-square error in a change, were: density 3% low and 4% (32 cases, and 1 with no value); Young's modulus 14% low and 20% (32 cases); index 7% high and 11% (18 cases); dielectric constant κ 4% high and 24% (8 cases, and 2 with no value); Tauc gap 22% low and 29% (27 cases). Over amorphous materials of all sorts, they were 1% high and 2% for 50 bond lengths, and 1% high and 13% for 53 coordination numbers. Between like materials the Tauc gap did no better than predicting no change. There were too few cases to judge dielectric constant κ. No formation energy or thermal conductivity was compared.", "properties": {"density": {"bar": "met", "least_change_taken_as_resolved": "10%"}, "Young's modulus": {"bar": "missed, with an error in a change of 20%, against a bar of 13% and 44% for predicting no change", "least_change_taken_as_resolved": "22%"}, "refractive index": {"bar": "missed, with an error in a change of 11%, against a bar of 3.5% and 22% for predicting no change", "least_change_taken_as_resolved": "13%"}, "mean bond length": {"bar": "missed, with an error in a change of 2.7% among films, against a bar of 2% and 22% for predicting no change", "least_change_taken_as_resolved": "4%"}, "mean coordination number": {"bar": "missed, with an error in a change of 13% (15% among films), against a bar of 10% and 69% for predicting no change", "least_change_taken_as_resolved": "17%"}}, "failed": {"Tauc gap, between like materials": "an error in a change of 29%, against a bar of 9% and 24% for predicting no change"}}, "atoms_in_the_cell": {"As": 26, "Ge": 34, "Te": 43}, "density_g_per_cm3": 5.116, "youngs_modulus_gpa": 21.177, "mean_coordination": 2.951, "mean_bond_length_angstrom": 2.627, "formation_energy_ev_per_atom": 0.095, "static_dielectric_constant": 21.362, "refractive_index": 4.399, "tauc_gap_ev": 0.591, "bulk_modulus_gpa": 17.775, "shear_modulus_gpa": 8.136, "electronic_dielectric_constant": 14.96, "hse06_gap_between_levels_at_gamma_ev": 0.73, "failures": [], "structure_from_the_learned_potential": {"cubic_cell_side_angstrom": 14.606, "positions_angstrom": {"As": [[9.059, 13.939, 13.409], [3.608, 12.284, 5.107], [14.308, 11.664, 7.646], [2.767, 2.813, 6.546], [12.203, 12.001, 8.913], [3.873, 1.316, 9.629], [13.435, 4.723, 6.775], [10.187, 11.652, 1.416], [11.027, 10.135, 14.282], [5.706, 9.949, 12.564], [7.907, 9.402, 13.592], [5.173, 6.247, 14.043], [9.565, 0.157, 6.777], [0.026, 7.418, 2.22], [9.975, 4.357, 8.447], [4.534, 6.969, 8.072], [5.326, 6.691, 4.028], [14.471, 9.229, 8.26], [4.712, 14.156, 6.386], [13.84, 5.936, 3.982], [6.274, 7.164, 6.297], [12.78, 8.896, 6.494], [6.935, 13.138, 14.296], [12.172, 3.195, 8.316], [12.661, 10.426, 10.786], [4.189, 1.509, 4.953]], "Ge": [[4.561, 13.68, 10.544], [6.543, 7.974, 0.455], [10.491, 9.991, 3.345], [6.25, 10.414, 2.692], [4.577, 10.105, 6.132], [1.631, 0.872, 12.637], [5.392, 7.522, 11.955], [0.998, 12.682, 9.511], [2.385, 6.518, 6.951], [13.35, 12.661, 4.587], [14.311, 3.646, 3.015], [9.678, 3.034, 10.479], [11.431, 5.548, 3.221], [1.341, 12.833, 4.012], [13.067, 6.53, 0.541], [11.053, 10.413, 7.43], [8.37, 0.068, 11.165], [5.429, 1.164, 13.21], [5.897, 4.151, 1.802], [14.566, 11.794, 11.558], [11.643, 1.492, 6.586], [0.49, 3.34, 13.693], [14.122, 12.756, 0.749], [7.873, 11.15, 0.824], [0.705, 9.136, 14.419], [11.954, 6.709, 7.197], [1.429, 5.768, 13.004], [9.264, 3.77, 4.937], [6.551, 13.396, 4.886], [13.319, 10.481, 0.514], [0.565, 2.32, 5.292], [7.34, 0.202, 1.517], [8.772, 6.062, 13.229], [9.703, 8.411, 10.709]], "Te": [[2.724, 4.913, 4.924], [2.023, 3.663, 1.289], [2.006, 0.786, 3.541], [11.467, 6.435, 9.758], [4.5, 9.675, 0.332], [8.554, 0.198, 4.055], [13.097, 14.41, 2.456], [5.043, 1.589, 1.3], [13.871, 7.391, 12.793], [9.958, 6.4, 5.452], [11.537, 2.606, 4.21], [10.575, 12.019, 5.416], [3.392, 11.789, 9.135], [13.865, 13.917, 12.977], [10.773, 0.662, 10.236], [1.926, 12.032, 1.519], [7.167, 10.893, 5.361], [6.978, 12.8, 10.009], [7.559, 7.765, 2.842], [8.479, 3.886, 2.411], [0.663, 5.433, 8.588], [3.785, 8.811, 3.815], [10.646, 4.284, 12.519], [9.169, 1.597, 0.226], [7.183, 2.332, 10.592], [3.665, 13.616, 13.037], [12.802, 3.918, 0.65], [1.89, 10.397, 12.435], [13.919, 0.229, 6.57], [13.195, 10.123, 3.102], [8.271, 2.439, 7.088], [10.818, 11.755, 12.148], [4.963, 12.92, 2.838], [3.014, 6.844, 11.009], [7.571, 6.531, 10.729], [10.756, 7.4, 1.295], [1.236, 0.738, 9.862], [6.805, 4.214, 13.793], [1.535, 8.883, 6.223], [8.839, 9.492, 8.411], [2.172, 6.563, 0.922], [3.742, 2.852, 11.767], [5.856, 4.816, 7.451]]}}, "structure_relaxed_by_dft": {"cubic_cell_side_angstrom": 14.758, "positions_angstrom": {"As": [[9.278, 13.807, 13.428], [3.712, 12.544, 5.006], [14.709, 11.827, 7.923], [2.691, 2.782, 6.547], [12.564, 12.176, 9.124], [3.968, 1.183, 9.822], [13.396, 4.997, 6.858], [10.308, 11.845, 1.379], [11.154, 10.252, 14.474], [5.81, 10.102, 12.879], [7.981, 9.4, 13.89], [5.121, 6.381, 14.345], [9.707, 0.255, 6.705], [14.653, 7.401, 2.32], [9.744, 4.277, 8.183], [4.529, 6.785, 8.209], [5.125, 6.807, 4.066], [0.132, 9.418, 8.652], [4.731, 14.334, 6.371], [13.752, 5.874, 4.036], [6.156, 7.165, 6.325], [13.196, 9.073, 6.873], [7.096, 13.111, 14.256], [12.03, 3.302, 8.162], [12.95, 10.43, 10.874], [4.182, 1.569, 4.929]], "Ge": [[4.743, 13.733, 10.778], [6.573, 8.047, 0.627], [10.515, 10.11, 3.31], [6.355, 10.634, 2.816], [4.552, 10.378, 6.102], [1.716, 0.835, 12.946], [5.342, 7.681, 12.252], [1.185, 12.72, 9.852], [2.317, 6.484, 7.125], [13.453, 12.597, 4.805], [14.119, 3.538, 3.084], [9.615, 3.073, 10.35], [11.271, 6.131, 3.698], [1.382, 13.093, 4.162], [13.074, 6.61, 0.568], [11.392, 10.591, 7.63], [8.6, 14.678, 11.232], [5.544, 1.033, 13.329], [6.377, 4.132, 1.655], [0.021, 11.805, 11.841], [11.768, 1.622, 6.364], [0.618, 3.442, 13.639], [14.364, 12.755, 0.88], [7.969, 11.25, 0.881], [0.531, 9.096, 14.622], [12.019, 7.018, 7.424], [1.27, 5.949, 13.011], [9.652, 4.267, 4.265], [6.74, 13.612, 4.94], [13.41, 10.539, 0.674], [0.535, 2.254, 5.259], [7.484, 14.739, 1.385], [8.744, 6.077, 13.262], [9.778, 8.571, 10.959]], "Te": [[2.523, 4.951, 5.023], [2.425, 3.809, 0.796], [2.058, 0.841, 3.441], [11.342, 6.558, 9.874], [4.587, 9.844, 0.478], [8.857, 0.161, 4.064], [13.237, 14.288, 2.63], [5.311, 1.628, 1.197], [13.791, 7.595, 12.934], [10.238, 7.686, 5.604], [11.657, 2.453, 3.879], [10.709, 12.027, 5.521], [3.573, 11.855, 9.409], [13.997, 13.904, 13.287], [10.849, 0.744, 10.104], [1.971, 12.048, 1.752], [7.267, 11.066, 5.54], [7.099, 12.841, 10.068], [7.488, 7.8, 3.081], [9.041, 3.956, 1.677], [0.479, 5.497, 8.741], [3.697, 8.997, 3.819], [10.563, 4.235, 12.469], [9.437, 1.326, 0.074], [7.227, 2.135, 10.951], [3.756, 13.666, 13.264], [13.021, 4.023, 0.399], [1.943, 10.48, 12.909], [13.975, 0.211, 6.599], [13.251, 10.046, 3.245], [8.198, 2.332, 7.137], [11.014, 11.725, 12.196], [5.293, 13.222, 2.79], [3.0, 6.924, 11.14], [7.457, 6.756, 10.864], [10.758, 7.492, 1.437], [1.344, 0.611, 10.159], [6.634, 4.371, 13.697], [1.696, 8.952, 6.509], [9.125, 9.854, 8.675], [2.032, 6.74, 0.742], [3.741, 2.715, 11.964], [5.878, 4.747, 7.308]]}}, "run_times": ["melt and quench on a learned NEP in LAMMPS, and an anneal on PET-MAD-S 1.6, 6 runs (97 to 103 atoms): 1,093 to 1,542 s each on 4 vCPUs (AMD EPYC).", "r²SCAN+rVV10 relaxation in VASP, 6 runs (97 to 103 atoms): 442 to 1,950 s each on 16 vCPUs (AMD EPYC, Intel Xeon).", "r²SCAN response to a field in VASP, 4 runs (97 to 103 atoms): 1,663 to 4,303 s each on 16 vCPUs (AMD EPYC, Intel Xeon).", "r²SCAN+rVV10 force constants in VASP, 4 runs (97 to 103 atoms): 444 to 889 s each on 16 vCPUs (AMD EPYC).", "r²SCAN+rVV10 elastic constants in VASP, 6 runs (97 to 103 atoms): 883 to 1,340 s each on 16 vCPUs (AMD EPYC).", "HSE06 levels in VASP, 4 runs (97 to 103 atoms): 172 to 274 s each on 16 vCPUs (AMD EPYC, Intel Xeon).", "r²SCAN optical spectrum in VASP, 4 runs (97 to 103 atoms): 497 to 1,051 s each on 16 vCPUs (AMD EPYC)."]}